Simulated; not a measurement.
{"formula": "Nb2V3Si", "space_group": "R-3m", "property": "optical response and colour of a metal", "method": {"name": "r²SCAN", "program": "dft", "known_error": "In our tests on 21 metals, its reflectance near 633 nm missed the measured one by 4 percentage points in the median, but by 19 to 28 in copper, TiN and AuAl₂, and in an earlier test by 38 in VN."}, "notes": ["The spectrum is that of independent particles, without local fields or spin–orbit coupling. The free electrons' damping isn't calculated, but taken as 0.1 eV. The transitions between bands are smeared by 0.1 eV, and their lifetimes, which would smooth peaks and dips, are left out.", "A reflectance is a flat surface's at normal incidence, and the colour is that of its mirror reflection in daylight. They and ε are means over polarisations. The film is free-standing and has that mean ε, and the sunlight is AM1.5G. The sphere is far smaller than the wavelength, and a value for a range is a mean over photon energy. The dip is the lowest clear local minimum from 390 to 750 nm, and its place is only rough.", "The lowest plasmon is taken as the first energy at which ε₁ rises through zero with an ε₂ under 2, or under 5 if that zero is sharp. The strongest peak of energy loss can lie far higher. Over 8 eV ε₁ often grazes zero, so the plasmon can be many eV wide, and another zero could have counted. Its energy hasn't been tested against measurement."], "values": {"unscreened_plasma_energy_of_free_electrons_eV": 3.8, "least_unscreened_plasma_energy_over_polarisations_eV": 3.73, "polarisation_of_plasmon_and_onset": "none, as they are those of the mean ε", "lowest_plasmon_eV": 20.67, "interband_onset_eV": null, "reflectance_percent": {"450 nm": 55, "550 nm": 63, "633 nm": 61, "650 nm": 61}, "permittivity_at_633_nm": {"ε1": 1.5, "ε2": 35}, "dip_in_reflectance": {"wavelength_nm": 720, "reflectance_percent": 59}, "interband_ε2": {"0.5 eV": 115, "0.75 eV": 64, "1 eV": 36, "1.25 eV": 38, "1.5 eV": 33, "2 eV": 35, "3 eV": 19, "5 eV": 13}, "colour_CIELAB": {"L*": 83, "a*": -2, "b*": 6, "C*": 6}, "sunlight_absorbed_by_an_opaque_piece_percent": 37, "daylight_through_a_10_nm_film_percent": 15, "width_of_hyperbolic_range_eV": 0.0, "absorption_of_a_small_sphere_in_water_um2_per_um3": {"400 to 700 nm": 12, "700 to 1350 nm": 4.1}, "mean_interband_ε2_from_800_to_2500_nm": 51}, "structure": {"cell": {"a": 4.897, "c": 12.715}, "sites": [["Nb", "6c", 0, 0, 0.3739], ["V", "9d", 0.5, 0, 0.5], ["Si", "3a", 0, 0, 0]], "relaxed_in": "r²SCAN", "starting_structure": "a calculated one from the Alexandria database"}, "ground_state": {"method": "r²SCAN", "program": "dft", "energy_above_hull_meV_per_atom": 33, "magnetic_order": "none"}, "notes_on_the_results": {"notes": ["The free electrons' plasma energy is 3.80 eV (3.7 across c and 3.9 along c). The mean ε₁ first rises through zero at 1.13 eV, but with an ε₂ of 38 that is too damped to count as a plasmon. The lowest zero that is sharp, or has little loss, is the plasmon at 20.67 eV.", "The mean ε₂ of the transitions between bands is already over 1 at 0.3 eV, the lowest energy that is looked at, so no onset is given. A clear window, in which it stays under 1 just above the plasmon, is looked for only where the plasmon lies under 5 eV.", "At 633 nm, depending on the polarisation, it reflects 63% across c and 59% along c, a contrast of 4 points.", "The absorption of a small sphere of it in water has no strong, clear peak between 0.5 and 5 eV, but rises to 40 μm² per μm³ by 5 eV. The sphere's plasmon needs ε₁ near −3.5 and a small ε₂.", "From 3.46 eV to 3.99 eV, ε₁ is negative for one polarisation and positive for another, and that is the widest of several such stretches. But to count as hyperbolic it has to be larger in size than ε₂ in both, and no such range is 0.05 eV wide. Within that stretch it comes nearest at 3.54 eV, where ε is −1.1 + 16i across c and 1.0 + 14i along c."]}, "run_times": {"this_property": ["r²SCAN single point with independent-particle optics (6 atoms, 9×9×9 k-mesh, 89 bands, k·p interpolation between the k-points): 43 s on 4 vCPUs (AMD EPYC)."]}}